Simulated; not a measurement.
{"formula": "Na3Ti2VTe6", "space_group": "C2/m", "property": "magnetic ground state among collinear orders", "method": {"name": "r²SCAN+rVV10", "program": "dft", "known_error": "On insulators without a U in our tests, it told rightly whether a magnet has a net moment or is an antiferromagnet in 124 of 135, missed measured ordered moments by 0.4 μB on average, and gave an order to 9 of 22 that really have none. Its competing phases and elements may have used any of our builds. Put on one zero, their energies agreed within 0.13 meV per atom in nine of ten, but about one magnetic run in fifty ended in another state."}, "notes": ["The moments are spins alone, and a site's is that within a sphere whose radius is about 0.4 of its atom's shortest bond.", "A label such as Te1 counts that element's sites, in the structure's order.", "The values with spin–orbit coupling rest on a further run, with no atom moved and the spins started along c. All the others leave it out.", "The ground state's two gaps alone don't show whether spin–orbit coupling has inverted the bands."], "caution": "Some of these results are doubtful; see the notes after them.", "values": {"magnetic_order": "ferromagnetic", "kind_of_order_is_decided_in_this_method": false, "net_moment_μB_per_formula_unit": 4.0, "magnetisation_T": 0.15, "site_moments_μB": {"Ti": 0.68, "V": 2.44, "Te1": -0.06, "Te2": -0.05}, "with_spin_orbit": {"sizes_of_spin_moments_μB": {"Ti": 0.69, "V": 2.45}, "net_spin_moment_μB_per_formula_unit": 4.03}, "without_it_on_the_same_k_points": {"sizes_of_spin_moments_μB": {"Ti": 0.68, "V": 2.44}, "net_spin_moment_μB_per_formula_unit": 4.0}, "list_of_orders": [{"order": "parallel spins", "energy_meV_per_magnetic_atom": 0}, {"order": "spins opposed in none of the Ti–Ti pairs at 3.64 Å, none of the Ti–V pairs at 3.92 Å, none of the Ti–Ti pairs at 4.26 Å and half of the Ti–V pairs at 7.76 Å", "energy_meV_per_magnetic_atom": 0.0}, {"order": "spins opposed in none of the Ti–Ti pairs at 3.64 Å, none of the Ti–V pairs at 3.92 Å, none of the Ti–Ti pairs at 4.26 Å and all of the Ti–V pairs at 7.76 Å", "energy_meV_per_magnetic_atom": 0.1}, {"order": "Ti opposed to V (spins opposed in none of the Ti–Ti pairs at 3.64 Å, all of the Ti–V pairs at 3.92 Å, none of the Ti–Ti pairs at 4.26 Å and all of the Ti–V pairs at 7.76 Å) (0.4 μB on Ti)", "energy_meV_per_magnetic_atom": 31}, {"order": "spins opposed in all of the Ti–Ti pairs at 3.64 Å, half of the Ti–V pairs at 3.92 Å, half of the Ti–Ti pairs at 4.26 Å and half of the Ti–V pairs at 7.76 Å (0.5 μB on Ti)", "energy_meV_per_magnetic_atom": 80}]}, "structure": {"cell": {"a": 6.946, "b": 12.202, "c": 7.808, "beta": 107.36}, "sites": [["Na", "2a", 0, 0, 0], ["Na", "4g", 0, 0.3244, 0], ["Ti", "4h", 0, 0.1492, 0.5], ["V", "2d", 0, 0.5, 0.5], ["Te", "4i", 0.2484, 0, 0.7282], ["Te", "8j", 0.2336, 0.3305, 0.7058]], "relaxed_in": "r²SCAN+rVV10", "starting_structure": "a calculated one from the Alexandria database"}, "ground_state": {"method": "r²SCAN+rVV10", "program": "dft", "energy_above_hull_meV_per_atom": 0}, "notes_on_the_results": {"notes": ["By their coarse meshes of k-points, the list's energies can be several meV off.", "The magnetic order is undecided, since the lowest states are too close to rank with confidence. One of them has opposed spins and no net moment, and the values are for another.", "This is the lowest state found from 15 collinear starts. The list's distances and energies, per Ti or V atom, are from rougher runs with fewer k-points, on the structure relaxed from parallel spins. With the full k-points, and relaxed only where that promised a gain, the best other state of short period (spins opposed in none of the Ti–Ti pairs at 3.64 Å, none of Ti–V at 3.92 Å, none of Ti–Ti at 4.26 Å and all of Ti–V at 7.76 Å) lies 0.1 meV per Ti or V atom higher. An order that turns over less often, as with two layers up and two down, or unevenly, as with one spin in four, lies closer to parallel spins, at 0.0 meV per Ti or V atom with the full k-points, but isn't counted as the best other state. In the rougher runs, an opposed order at +0.1 meV per Ti or V atom has a gap in r²SCAN+rVV10 that is 0.07 eV wider than parallel spins'. The list leaves out further states, from +13.4 up.", "Calculated moments can open a gap as narrow as this crystal's in one that is really a metal, as r²SCAN's do in TaSe₂, though a real gap may also be wider."]}}